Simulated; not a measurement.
{"formula": "YScNi4", "space_group": "F-43m", "property": "relaxed structure and formation energy", "method": {"name": "r²SCAN", "program": "dft", "known_error": "On alloys and other crystals with few anions or none in our tests, it missed measured formation enthalpies by 0.05 eV per atom and volumes by 1.5% on average. Its competing phases and elements may have used any of our builds. Put on one zero, their energies agreed within 0.13 meV per atom in nine of ten, but about one magnetic run in fifty ended in another state."}, "notes": ["A learned potential took the relaxation's first steps, and DFT finished it. No distortion of lower symmetry was looked for, except any that an order of spins or orbitals brings, so the crystal may be unstable against one.", "The hull is built from a list of measured and predicted phases of these elements, in the same method. Most of those were relaxed by a learned potential and then loosely by DFT, which in a few left the potential's cell as it was.", "In our tests the cohesive energies of 22 transition metals missed by 0.4 eV per atom on average, and a compound carries its elements' errors in proportion.", "The states at the Fermi level are averaged over about 0.1 eV.", "The formation energy is relative to hcp Y (ferromagnetic in r²SCAN, unlike the real metal; the moments lower that metal by about 40 meV per Y atom), hcp Sc (ferromagnetic in r²SCAN, unlike the real metal; the moments lower that metal by about 40 meV per Sc atom) and ferromagnetic fcc Ni.", "Our list of phases has no other structure of this formula, so none was compared."], "values": {"formation_energy_eV_per_atom": -0.417, "energy_above_hull_meV_per_atom": 13, "cohesive_energy_eV_per_atom": 4.88, "band_gap_eV": 0.0, "states_at_fermi_level_per_eV_per_atom": 0.5, "unenhanced_sommerfeld_coefficient_mJ_per_K2_per_mol_of_atoms": 1.18, "density_g_per_cm3": 7.17, "volume_Å3_per_atom": 14.23, "magnetic_order": "none", "dimensions_of_bonding": 3, "is_polar": false, "nearest_neighbours_Å": {"Ni–Ni": 2.46, "Sc–Ni": 2.9, "Y–Ni": 2.9}, "neighbours": {"Y": "12 Ni at 2.90 Å and 4 Sc at 3.03 Å", "Sc": "12 Ni at 2.90 Å and 4 Y at 3.03 Å", "Ni": "6 Ni (3 at 2.46 and 3 at 2.49 Å), 3 Sc at 2.90 Å and 3 Y at 2.90 Å [icosahedron]"}, "lowest_mixture_of_other_formulas": [{"formula": "ScNi2", "space_group": "Fd-3m", "share_of_atoms": 0.5, "formation_energy_eV_per_atom": -0.488, "structure_is_from": "the Materials Project"}, {"formula": "Y15Ni32", "space_group": "F-43m", "share_of_atoms": 0.461, "formation_energy_eV_per_atom": -0.371, "structure_is_from": "the Materials Project"}, {"formula": "YNi", "space_group": "Pnma", "share_of_atoms": 0.039, "formation_energy_eV_per_atom": -0.374, "structure_is_from": "the Materials Project"}], "energy_above_that_mixture_meV_per_atom": 13}, "structure": {"cell": {"a": 6.989}, "sites": [["Y", "4a", 0, 0, 0], ["Sc", "4c", 0.25, 0.25, 0.25], ["Ni", "16e", 0.6242, 0.6242, 0.6242]], "relaxed_in": "r²SCAN", "before_relaxation": {"source": "a calculated one from the Alexandria database", "space_group": "F-43m", "cell": {"a": 7.057}, "sites": [["Y", "4a", 0, 0, 0], ["Sc", "4c", 0.25, 0.25, 0.25], ["Ni", "16e", 0.6243, 0.6243, 0.6243]]}}, "notes_on_the_results": {"notes": ["The relaxed crystal is itself among the listed phases, one from Alexandria.", "No lower state came from starting with parallel spins. The first, coarse run had moments, which died in the relaxation."]}, "run_times": {"relaxation_and_ground_state": ["The learned potential PET-OMat, first guess at the structure, which DFT may not use (6 atoms): 9 s on 4 vCPUs (Intel Xeon).", "r²SCAN single point, 5 runs (6 atoms): from 5 s (7×7×7 k-mesh, light settings) to 10 s (7×7×7 k-mesh, spin-polarised, light settings) on 4 vCPUs (AMD EPYC), summing to 38 s.", "r²SCAN relaxation, 2 runs (6 atoms, 432 k-points, spin-polarised, 4 steps): 13 to 15 s each on 4 vCPUs (AMD EPYC).", "r²SCAN single point with band energies (6 atoms, 8×8×8 k-mesh, bands at 96 k-points): 13 s on 4 vCPUs (AMD EPYC).", "Together these used 5.9 vCPU-minutes."]}}